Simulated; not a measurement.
{"formula": "CaYInBr6", "space_group": "P-31c", "property": "Bader charges", "method": {"name": "r²SCAN+rVV10, with Bader's analysis of the density", "program": "our DFT code", "known_error": "In our tests on over 100 crystals, our DFT code's and VASP's mean charges of an element differed by 0.01 e in the median, and by about 0.3 e at most, in perchlorates, where our DFT code's match a calculation with all the electrons."}, "notes": ["A Bader charge is not an oxidation state: in a salt it's usually smaller, and in an alloy it also counts how the atoms share the space.", "Our own script averages the atoms' charges, and gives any maximum of the density on a bond between two like atoms of a non-metal or metalloid to those atoms.", "The remaining notes are on the crystal's structure and ground state.", "The gap of a halide in r²SCAN+rVV10 is typically 25 to 35% too narrow, by our tests."], "values": {"mean_charges_e": {"Ca": 1.56, "Y": 2.09, "In": 0.79, "Br": -0.74}, "mean_basin_volumes_Å3": {"Ca": 13.7, "Y": 14.8, "In": 31.7, "Br": 41.9}}, "structure": {"cell": {"a": 7.354, "c": 13.579}, "sites": [["Ca", "2c", "1/3", "2/3", 0.25], ["Y", "2d", "2/3", "1/3", 0.25], ["In", "2b", 0, 0, 0], ["Br", "12i", 0.0087, 0.3742, 0.6304]], "relaxed_in": "r²SCAN+rVV10", "starting_structure": "a calculated one from the Alexandria database"}, "ground_state": {"method": "r²SCAN+rVV10", "program": "our DFT code", "energy_above_hull_meV_per_atom": 23, "magnetic_order": "none"}, "notes_on_the_results": {"notes": ["The basins leave out 2% of the cell, where the density is under 0.001 electrons per bohr³."]}, "run_times": {"this_property": ["Our DFT code, r²SCAN+rVV10 single point with Bader charges (18 atoms, 75 k-points): 19 s on 16 vCPUs (Intel Xeon)."]}}